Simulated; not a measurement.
{"formula": "Tl3Mg2F7", "space_group": "I4/mmm", "property": "band gap", "method": {"name": "HSE06, without phonons or spin–orbit coupling, but for the values that name the coupling", "program": "dft", "known_error": "In our tests on ten halides of Tl or Pb, HSE06 without spin–orbit coupling missed the measured gap by 0.3 eV on average, either way."}, "notes": ["HSE06's band edges were sought on its k-mesh, at points where the ground state's bands lie at or near their edges, and where its own levels pointed to a narrower gap. So a place that symmetry doesn't fix is usually taken from those bands, and is only rough.", "The change that spin–orbit coupling makes to the gap is from HSE06 made self-consistent with it.", "In our tests on five halides of Tl or Pb, HSE06's gap with the coupling was 0.4 to 1.0 eV narrower than the measured one.", "Coordinates of k are in the reciprocal axes of the conventional cell."], "structure": {"cell": {"a": 4.036, "c": 22.397}, "sites": [["Tl", "2a", 0, 0, 0], ["Tl", "4e", 0, 0, 0.1873], ["Mg", "4e", 0, 0, 0.4084], ["F", "2b", 0, 0, 0.5], ["F", "4e", 0, 0, 0.3204], ["F", "8g", 0, 0.5, 0.0926]], "relaxed_in": "r²SCAN", "starting_structure": "a calculated one, made by putting other elements into a structure from the Materials Project or the Crystallography Open Database and relaxing it with the learned potential PET-OMat"}, "values": {"band_gap_eV": 4.62, "gap_type": "indirect, but nearly direct", "valence_top_at": "zone-boundary point k = (0.5, 0, 0.5)", "conduction_bottom_at": "near k = (0.46, 0, 0.92)", "least_direct_gap_eV": 4.64, "least_direct_gap_at": "near k = (0.47, 0, 0.97)", "band_gap_with_spin_orbit_eV": 4.42, "least_direct_gap_with_spin_orbit_eV": 4.43}, "ground_state": {"method": "r²SCAN", "program": "dft", "energy_above_hull_meV_per_atom": 0, "band_gap_eV": 4.02, "band_gap_with_spin_orbit_eV": 3.79, "magnetic_order": "none"}, "notes_on_the_results": {"notes": ["At their nearest, the two edges' k-points lie 0.13 Å⁻¹ apart."]}, "run_times": {"this_property": ["HSE06 single point with band energies, 2 runs (12 atoms, 25 k-points, bands at 4 k-points): 9 to 17 s each on 16 vCPUs (AMD EPYC).", "HSE06+SOC single point with band energies (12 atoms, 25 k-points, bands at 4 k-points): 52 s on 16 vCPUs (Intel Xeon).", "Together these used 21 vCPU-minutes."]}}